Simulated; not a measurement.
{"formula": "SrMn3(PO4)3", "space_group": "Imma", "property": "surface energy and band edges", "of": {"face": "(1 1 0)", "termination": "half a plane of Mn, with O at 0.59 Å beneath it as cut"}, "method": {"name": "r²SCAN+U (U = 1.7 eV on Mn) on a slab", "program": "dft"}, "notes": ["The cut leaves half of one plane on each side, and a face that ends in a whole plane can have very different values.", "The cut breaks 8.7 Mn–O (1.94 to 2.25 Å) and 3.5 Sr–O (2.67 Å) bonds per nm², for the two new faces together.", "In the slab's middle, the orbitals that have a U started from the crystal's own filling. Near its faces they went on from a thinner slab's, which had started from that too. The free atoms were slightly shaken. The outer ions' other fillings weren't searched, and one may lie lower.", "The slab is bare and stoichiometric. A learned potential (PET-OMat) chose its cut and starting positions, from which r²SCAN+U relaxed it, with its middle held.", "The remaining notes are on the crystal's structure and ground state.", "In our tests on oxides of divalent Mn or Ni, the gap in r²SCAN with a U was mostly too narrow, by up to 1.8 eV.", "r²SCAN+U can choose the wrong magnetic order, or give one to a crystal that really has none."], "caution": "Some of these results are doubtful; see the notes after them.", "structure": {"cell": {"a": 10.303, "b": 13.914, "c": 6.633}, "sites": [["Sr", "4e", 0, 0.25, 0.3948], ["Mn", "4a", 0, 0, 0], ["Mn", "8g", 0.25, 0.6323, 0.25], ["P", "4e", 0, 0.25, 0.9087], ["P", "8g", 0.25, 0.0734, 0.25], ["O", "8h", 0, 0.1604, 0.0411], ["O", "8i", 0.1173, 0.25, 0.7614], ["O", "16j", 0.1387, -0.0006, 0.1983], ["O", "16j", 0.2053, 0.1338, 0.4279]], "relaxed_in": "r²SCAN+U (U = 1.7 eV on Mn)", "starting_structure": "a measured one from the Crystallography Open Database", "slab": {"atoms": 228, "thickness_A": 24.8, "surface_cell": {"a": 6.63, "b": 17.31, "gamma": 90.0}}}, "values": {"surface_energy_J_per_m2": null, "ionisation_energy_eV": null, "electron_affinity_eV": null}, "ground_state": {"method": "r²SCAN+U", "program": "dft", "energy_above_hull_meV_per_atom": 0, "magnetic_order": "antiferromagnetic"}, "notes_on_the_results": {"notes": ["The slab, or the cell that it's set against, may not have kept the crystal's state of spins and orbitals, since the slab has under a quarter of that cell's gap. So its figures are unreliable, and none is given as a value."], "on_the_method": {"known_error": "None applies, since it gives no value."}}, "run_times": {"this_property": ["The learned potential PET-OMat, first guess at the structure, which DFT may not use (76 atoms): 14 s on 4 vCPUs (AMD EPYC).", "The learned potential PET-OMat, screening and relaxations of candidate slabs, 6 runs: from 10 s (at most 96 atoms) to 12 min (at most 200 atoms, 5 faces) on 16 vCPUs, summing to 30 min.", "r²SCAN+U relaxation in a fixed cell, 7 runs (spin-polarised): from 2.5 min (76 atoms, 12 k-points, cell with vacuum, 7 steps) to 50 min (152 atoms, 6 k-points, cell with vacuum, 23 steps) on 16 vCPUs, summing to 1.8 h.", "r²SCAN+U relaxation in a fixed cell, 3 runs (228 atoms, spin-polarised, cell with vacuum): from 14 min (6 k-points, 8 steps) to 2.1 h (18 k-points, 26 steps) on 32 vCPUs, summing to 2.6 h.", "r²SCAN+U single point, 14 runs (spin-polarised): from 30 s (76 atoms, 45 k-points) to 31 min (228 atoms, 6 k-points, cell with vacuum) on 16 vCPUs, summing to 1.9 h.", "r²SCAN+U single point, 3 runs (228 atoms, spin-polarised, cell with vacuum): from 34 min (36 k-points) to 46 min (24 k-points) on 32 vCPUs, summing to 2.0 h.", "r²SCAN+U single point with band energies, 4 runs (spin-polarised): from 30 s (76 atoms, 8 k-points, bands at 1 k-point) to 36 min (228 atoms, 6 k-points, bands at 14 k-points, cell with vacuum) on 16 vCPUs, summing to 46 min.", "r²SCAN+U single point with band energies (228 atoms, 36 k-points, bands at 17 k-points, spin-polarised, cell with vacuum): 50 min on 32 vCPUs (Intel Xeon).", "HSE06 single point with band energies (76 atoms, 4 k-points, bands at 3 k-points, spin-polarised): 1.8 min on 32 vCPUs (AMD EPYC).", "HSE06 single point (76 atoms, 6 k-points, spin-polarised, cell with vacuum): 2.6 h on 32 vCPUs (Intel Xeon).", "HSE06 single point, out of memory (152 atoms, 4 k-points, spin-polarised, cell with vacuum): 51 s on 16 vCPUs (Intel Xeon).", "Together these used 339 vCPU-hours.", "These runs were for 5 cuts of its faces together."]}}